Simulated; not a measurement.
{"series": "Exchange of Cl in SiMe2Cl2 with a co-reactant, in the gas", "what_changes": "the co-reactant", "about": "These values are gathered from the members' own records, and the series may have further members that aren't given here. A pair of members is compared in the methods that have both. The methods disagree on it if two put it in opposite orders, each by more than any stated margin, and it's otherwise too close to tell if one is within that margin. Signs are counted likewise. A percentage is null where the mean size is within the margin. Agreement between methods doesn't show that they're right.", "quantities": [{"quantity": "the reaction's enthalpy at 298 K, in kJ/mol", "methods_and_checks": ["Single points, in Gaussian bases, on PBE0-D3(BJ) structures, with shared vibrational and spin–orbit terms. CCSD(T) is in a triple-zeta basis, with MP2's correction to quadruple zeta. A member may never have been made. The check that follows covers only the members that are marked as within it. On 30 measured exchange enthalpies (nearly all the mean, per ligand, of replacing all of a centre's halides, methyls or hydrides with HF or water), ωB97M-V is off by a mean of 5 kJ/mol (11%), and passes the marks that were set beforehand."], "members": [{"member": "HF, which leaves F on the centre and gives H–Cl", "note": "It's within the check.", "ωB97M-V": -45.7, "PBE0-D3(BJ)": -37.7, "r²SCAN-D4": -47.9, "ωB97M(2)": -45.7, "CCSD(T)": -47.3}, {"member": "NH3, which leaves NH2 on the centre and gives H–Cl", "note": "It's within the check.", "ωB97M-V": 36.4, "PBE0-D3(BJ)": 39.2, "r²SCAN-D4": 38.6, "ωB97M(2)": 36.1, "CCSD(T)": 34.7}, {"member": "H2O, which leaves OH on the centre and gives H–Cl", "note": "It's within the check.", "ωB97M-V": -4.5, "PBE0-D3(BJ)": 1.2, "r²SCAN-D4": -5.0, "ωB97M(2)": -5.0, "CCSD(T)": -6.6}], "agreement": {"margin": 4.0, "all methods": {"on_each_member's_sign": {"agree": 2, "disagree": 0, "too_close_to_tell": 1}, "on_each_pair's_order": {"agree": 3, "disagree": 0}}, "PBE0-D3(BJ) against ωB97M-V": {"on_each_member's_sign": {"agree": 2, "disagree": 0, "too_close_to_tell": 1}, "on_each_pair's_order": {"agree": 3, "disagree": 0}, "mean_difference": 5.5, "mean_absolute_difference_as_percent_of_the_mean_size": 19.1, "mean_absolute_difference_in_changes_between_members_as_percent_of_their_mean_size": 6.3}, "r²SCAN-D4 against ωB97M-V": {"on_each_member's_sign": {"agree": 3, "disagree": 0}, "on_each_pair's_order": {"agree": 3, "disagree": 0}, "mean_difference": -0.167, "mean_absolute_difference_as_percent_of_the_mean_size": 5.7, "mean_absolute_difference_in_changes_between_members_as_percent_of_their_mean_size": 5.4}, "ωB97M(2) against ωB97M-V": {"on_each_member's_sign": {"agree": 3, "disagree": 0}, "on_each_pair's_order": {"agree": 3, "disagree": 0}, "mean_difference": -0.267, "mean_absolute_difference_as_percent_of_the_mean_size": 0.9, "mean_absolute_difference_in_changes_between_members_as_percent_of_their_mean_size": 0.6}, "CCSD(T) against ωB97M-V": {"on_each_member's_sign": {"agree": 3, "disagree": 0}, "on_each_pair's_order": {"agree": 3, "disagree": 0}, "mean_difference": -1.8, "mean_absolute_difference_as_percent_of_the_mean_size": 6.2, "mean_absolute_difference_in_changes_between_members_as_percent_of_their_mean_size": 0.6}}}, {"quantity": "the saddle point's enthalpy over the separate reactants at 298 K, in kJ/mol", "methods_and_checks": ["Single points, in Gaussian bases, on PBE0-D3(BJ) structures, with shared vibrational and spin–orbit terms. CCSD(T) is in a triple-zeta basis, with MP2's correction to quadruple zeta. A member may never have been made. The check that follows covers only the members that are marked as within it. A check on 9 measured activation energies (of β-hydride elimination from alkyls of B, Al and Ga, and of the decay of SiH4, Si2H6 and GeH4) missed its marks, as only 5 gave a saddle in PBE0. With ωB97M-V added for such saddles, 9 of the same cases give one, and ωB97M-V is off by a mean of 10 kJ/mol (6.3%), and most on Si2H6, whose saddle lies under its products. Its changes between like molecules are 83% off, and too few are clear for a verdict. Any complex of the two reactants isn't calculated here. Where a Lewis acid meets a base such as NH3 or H2O, the barrier from their complex can be higher by 100 kJ/mol or more."], "members": [{"member": "HF, which leaves F on the centre and gives H–Cl", "ωB97M-V": 104.6, "PBE0-D3(BJ)": 105.2, "r²SCAN-D4": 98.4, "ωB97M(2)": 113.1, "CCSD(T)": 118.1}, {"member": "NH3, which leaves NH2 on the centre and gives H–Cl", "ωB97M-V": 40.8, "PBE0-D3(BJ)": 35.2, "r²SCAN-D4": 37.6, "ωB97M(2)": 44.7, "CCSD(T)": 47.6}, {"member": "H2O, which leaves OH on the centre and gives H–Cl", "ωB97M-V": 61.9, "PBE0-D3(BJ)": 60.6, "r²SCAN-D4": 57.5, "ωB97M(2)": 68.4, "CCSD(T)": 71.6}], "agreement": {"margin": 4.0, "all methods": {"on_each_member's_sign": {"agree": 3, "disagree": 0}, "on_each_pair's_order": {"agree": 3, "disagree": 0}}, "PBE0-D3(BJ) against ωB97M-V": {"on_each_member's_sign": {"agree": 3, "disagree": 0}, "on_each_pair's_order": {"agree": 3, "disagree": 0}, "mean_difference": -2.1, "mean_absolute_difference_as_percent_of_the_mean_size": 3.6, "mean_absolute_difference_in_changes_between_members_as_percent_of_their_mean_size": 9.7}, "r²SCAN-D4 against ωB97M-V": {"on_each_member's_sign": {"agree": 3, "disagree": 0}, "on_each_pair's_order": {"agree": 3, "disagree": 0}, "mean_difference": -4.6, "mean_absolute_difference_as_percent_of_the_mean_size": 6.7, "mean_absolute_difference_in_changes_between_members_as_percent_of_their_mean_size": 4.7}, "ωB97M(2) against ωB97M-V": {"on_each_member's_sign": {"agree": 3, "disagree": 0}, "on_each_pair's_order": {"agree": 3, "disagree": 0}, "mean_difference": 6.3, "mean_absolute_difference_as_percent_of_the_mean_size": 9.1, "mean_absolute_difference_in_changes_between_members_as_percent_of_their_mean_size": 7.2}, "CCSD(T) against ωB97M-V": {"on_each_member's_sign": {"agree": 3, "disagree": 0}, "on_each_pair's_order": {"agree": 3, "disagree": 0}, "mean_difference": 10.0, "mean_absolute_difference_as_percent_of_the_mean_size": 14.5, "mean_absolute_difference_in_changes_between_members_as_percent_of_their_mean_size": 10.5}}}]}